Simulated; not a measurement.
{"formula": "Ba2SbO2Se2", "space_group": "I4/mmm", "property": "Bader charges", "method": {"name": "r²SCAN, with Bader's analysis of the density", "program": "our DFT code", "known_error": "In our tests on over 100 crystals, our DFT code's and VASP's mean charges of an element differed by 0.01 e in the median, and by about 0.3 e at most, in perchlorates, where our DFT code's match a calculation with all the electrons."}, "notes": ["A Bader charge is not an oxidation state: in a salt it's usually smaller, and in an alloy it also counts how the atoms share the space.", "Our own script averages the atoms' charges, and gives any maximum of the density on a bond between two like atoms of a non-metal or metalloid to those atoms.", "Electrons between the atoms, as in an electride, count as an atom's unless the density has a maximum there.", "The values leave out spin–orbit coupling."], "values": {"mean_charges_e": {"Ba": 1.49, "Sb": 1.85, "O": -1.31, "Se": -1.1}, "mean_basin_volumes_Å3": {"Ba": 24.5, "Sb": 15.1, "O": 14.5, "Se": 34.7}}, "structure": {"cell": {"a": 4.45, "c": 16.411}, "sites": [["Ba", "4e", 0, 0, 0.3781], ["Sb", "2a", 0, 0, 0], ["O", "4c", 0, 0.5, 0], ["Se", "4e", 0, 0, 0.1671]], "relaxed_in": "r²SCAN", "starting_structure": "a calculated one from the Alexandria database"}, "ground_state": {"method": "r²SCAN", "program": "our DFT code", "energy_above_hull_meV_per_atom": 129, "magnetic_order": "none"}, "run_times": {"this_property": ["Our DFT code, r²SCAN single point with Bader charges (7 atoms, 512 k-points): 22 s on 4 vCPUs (Intel Xeon)."]}}